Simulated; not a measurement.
{"formula": "NaEuAlH6", "space_group": "F-43m", "property": "band gap", "method": {"name": "HSE06, without phonons or spin–orbit coupling", "program": "our DFT code", "known_error": "In our tests on three rock-salt chalcogenides of divalent europium, HSE06's gap was 1 to 1.5 eV narrower than the measured one, and we have no test on its other compounds."}, "notes": ["With divalent europium this gap depends on the code: VASP's is usually about 0.3 eV narrower than our DFT code's.", "HSE06 with spin–orbit coupling isn't set up here for magnets.", "The remaining notes are on the crystal's structure and ground state.", "r²SCAN can make the volume of a compound of divalent Eu 5% too small.", "r²SCAN puts europium's filled 4f states too high, so the real gap may be much wider than r²SCAN's.", "r²SCAN can choose the wrong magnetic order, or give one to a crystal that really has none."], "caution": "The crystal's structure or ground state is in some doubt; see the notes after the results.", "structure": {"cell": {"a": 7.289}, "sites": [["Na", "4a", 0, 0, 0], ["Eu", "4b", 0.5, 0.5, 0.5], ["Al", "4c", 0.25, 0.25, 0.25], ["H", "24g", 0.0125, 0.25, 0.25]], "relaxed_in": "r²SCAN", "starting_structure": "a calculated one, made by putting other elements into a structure from the Materials Project or the Crystallography Open Database and relaxing it with the learned potential PET-OMat"}, "values": {"band_gap_eV": 2.01, "gap_type": "direct", "valence_top_at": "X", "conduction_bottom_at": "X", "least_direct_gap_eV": 2.01, "band_gap_with_spin_orbit_eV": null}, "ground_state": {"method": "r²SCAN", "program": "our DFT code", "energy_above_hull_meV_per_atom": 10, "band_gap_eV": 0.46, "magnetic_order": "ferromagnetic"}, "notes_on_the_results": {"notes": ["Both edges belong to the majority spin.", "The remaining notes are on the crystal's structure and ground state.", "The gap depends on the magnetic order: on the k-points of the final runs in r²SCAN, an order with opposed spins at +7.3 meV per Eu has a gap about 0.3 eV wider than the given order's."]}, "run_times": {"this_property": ["Our DFT code, HSE06 single point (9 atoms, 4×4×4 k-mesh, spin-polarised): 8 s on 16 vCPUs (AMD EPYC)."]}}